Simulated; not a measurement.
{"formula": "MnAu6Ge", "space_group": "I4/mmm", "property": "Bader charges", "method": {"name": "r²SCAN, with Bader's analysis of the density", "program": "our DFT code", "known_error": "In our tests on over 100 crystals, our DFT code's and VASP's mean charges of an element differed by 0.01 e in the median, and by about 0.3 e at most, in perchlorates, where our DFT code's match a calculation with all the electrons."}, "notes": ["Sites are numbered by element in the order of the structure's list, and are given only where an element's atoms differ by 0.05 e or more.", "A Bader charge is not an oxidation state: in a salt it's usually smaller, and in an alloy it also counts how the atoms share the space.", "Our own script averages the atoms' charges, and gives any maximum of the density on a bond between two like atoms of a non-metal or metalloid to those atoms.", "Electrons between the atoms, as in an electride, count as an atom's unless the density has a maximum there.", "The values leave out spin–orbit coupling.", "The remaining notes are on the crystal's structure and ground state.", "r²SCAN can give a metal moments that are too large, or that the real one lacks, and can choose the wrong order."], "structure": {"cell": {"a": 4.92, "c": 11.586}, "sites": [["Mn", "2a", 0, 0, 0], ["Au", "4e", 0, 0, 0.2446], ["Au", "8g", 0, 0.5, 0.1218], ["Ge", "2b", 0, 0, 0.5]], "relaxed_in": "r²SCAN", "starting_structure": "a calculated one from the Alexandria database"}, "values": {"mean_charges_e": {"Mn": 1.07, "Au": -0.26, "Ge": 0.5}, "charges_of_unlike_sites_e": {"Au1": -0.16, "Au2": -0.32}, "mean_basin_volumes_Å3": {"Mn": 11.2, "Au": 19.0, "Ge": 14.9}}, "ground_state": {"method": "r²SCAN", "program": "our DFT code", "energy_above_hull_meV_per_atom": 87, "magnetic_order": "ferromagnetic"}, "run_times": {"this_property": ["Our DFT code, r²SCAN single point with Bader charges (8 atoms, 784 k-points, spin-polarised): 2.0 min on 4 vCPUs (AMD EPYC)."]}}